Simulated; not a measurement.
{"formula": "BaCu", "space_group": "P6_3/mmc", "property": "orbital make-up of the electronic states", "method": {"name": "r²SCAN+rVV10, with Löwdin's projections of the states", "program": "our DFT code", "known_error": "In our tests on 61 crystals, our DFT code and VASP agreed within 0.05 eV on a centre and 1 point on a share nine times in ten, but another choice of orbitals often changes a share by 10 to 60% of itself, and typically moves a centre by 0.1 eV, or by 0.3 for an early metal's d and 0.7 for a metal's p."}, "notes": ["Our DFT code projects the states on free atoms' orbitals, made orthogonal by Löwdin's method, and our own script averages over energy, so counts and shares are approximate.", "A shell's centre is the mean energy of the middle 80% of its filled states, over all its element's atoms, and its marks are the means around their 10% and 90% points. Its count includes its share of the bonds, so a formally empty shell has one too.", "Energies are from the Fermi level, and states are counted down to −12 eV, or −17 for Ba 5p. A shell may have gaps between its marks, so its centre is a mean and needn't be a level. Weight in a distant band can pull a mark far out, and the centre too.", "Densities of states are of both spins, and are converged to about 5%, except beside narrow peaks and in dips. Those at the Fermi level are averaged over about 0.1 eV, so beside a steep edge they take in its tail.", "The rest of the states lies in shells that aren't named, such as most elements' outer s, or in no orbital, as between the atoms. Most metals' empty p shells aren't projected on, so their neighbours' counts and shares take in part of that weight.", "The empty d shell of Ba is projected on for the shares, and not for the counts.", "The d shell of Ba is wide enough to take in part of the neighbours' states, so its weight at the Fermi level can be too high.", "These states are calculated without spin–orbit coupling, which would split Ba 5p."], "caution": "The crystal's structure or ground state is in some doubt; see the notes after the results.", "values": {"filled_shells": {"Ba 5p": {"electrons_per_atom": 6.0, "centre_eV": -14.26, "lower_mark_eV": -14.5, "upper_mark_eV": -14.1}, "Cu 3d": {"electrons_per_atom": 9.9, "centre_eV": -3.0, "lower_mark_eV": -3.6, "upper_mark_eV": -2.3}}, "states_at_the_fermi_level_per_eV_per_atom": 0.51, "mean_states_per_eV_per_atom_in_ranges_from_the_fermi_level": {"−1.5 to 0 eV": 0.49, "−0.3 to 0 eV": 0.64, "0 to 0.3 eV": 0.88, "0 to 1.5 eV": 1.24}, "shares_at_the_fermi_level_percent": {"Ba 5d": 63, "Cu 3d": 4, "the rest": 33}, "states_at_the_fermi_level_per_eV_per_atom_of_its_element": {"Ba 5d": 0.64, "Cu 3d": 0.046}}, "structure": {"cell": {"a": 4.425, "c": 16.42}, "sites": [["Ba", "4f", "1/3", "2/3", 0.6247], ["Cu", "2b", 0, 0, 0.25], ["Cu", "2c", "1/3", "2/3", 0.25]], "relaxed_in": "r²SCAN+rVV10", "starting_structure": "a calculated one from the Materials Project"}, "ground_state": {"method": "r²SCAN+rVV10", "program": "our DFT code", "energy_above_hull_meV_per_atom": 0, "magnetic_order": "none"}, "notes_on_the_results": {"notes": ["Within 1.5 eV of the Fermi level the density of states, per eV and atom and averaged over about 0.1 eV, is highest (2.23) at +1.25 eV. Within 1.5 eV of the Fermi level it is lowest (0.16) at −0.85 eV.", "The remaining notes are on the crystal's structure and ground state.", "Learned potentials relaxed some other structures of this formula and put them higher, and DFT didn't calculate them, so one may still be lower."]}, "run_times": {"this_property": ["Our DFT code, r²SCAN+rVV10 single point with density of states, 2 runs (8 atoms, 243 k-points, 1,156-point k-mesh for the density of states): 13 to 15 s each on 16 vCPUs (AMD EPYC).", "Of these, the runs added for the analysis of the shells used 3.5 vCPU-minutes.", "Of these, the runs added for the analysis of the Fermi level used 4.0 vCPU-minutes."]}}